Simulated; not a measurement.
{"formula": "Pd2CuBi", "space_group": "Fm-3m", "property": "orbital make-up of the electronic states", "method": {"name": "r²SCAN, with Löwdin's projections of the states", "program": "our DFT code", "known_error": "In our tests on 61 crystals, our DFT code and VASP agreed within 0.05 eV on a centre and 1 point on a share nine times in ten, but another choice of orbitals often changes a share by 10 to 60% of itself, and typically moves a centre by 0.1 eV, or by 0.3 for an early metal's d and 0.7 for a metal's p."}, "notes": ["Our DFT code projects the states on free atoms' orbitals, made orthogonal by Löwdin's method, and our own script averages over energy, so counts and shares are approximate.", "A shell's centre is the mean energy of the middle 80% of its filled states, over all its element's atoms, and its marks are the means around their 10% and 90% points. Its count includes its share of the bonds, so a formally empty shell has one too.", "Energies are from the Fermi level, and states are counted down to −12 eV, or −17 for Bi 6s and Bi 6p. A shell may have gaps between its marks, so its centre is a mean and needn't be a level. Weight in a distant band can pull a mark far out, and the centre too.", "Densities of states are of both spins, and are converged to about 5%, except beside narrow peaks and in dips. Those at the Fermi level are averaged over about 0.1 eV, so beside a steep edge they take in its tail.", "The rest of the states lies in shells that aren't named, such as most elements' outer s, or in no orbital, as between the atoms. Most metals' empty p shells aren't projected on, so their neighbours' counts and shares take in part of that weight.", "These states are calculated without spin–orbit coupling, which would split Bi 6p."], "structure": {"cell": {"a": 6.463}, "sites": [["Pd", "8c", 0.25, 0.25, 0.25], ["Cu", "4a", 0, 0, 0], ["Bi", "4b", 0.5, 0.5, 0.5]], "relaxed_in": "r²SCAN", "starting_structure": "a calculated one from the Alexandria database"}, "values": {"filled_shells": {"Pd 4d": {"electrons_per_atom": 9.4, "centre_eV": -3.03, "lower_mark_eV": -4.7, "upper_mark_eV": -1.4}, "Cu 3d": {"electrons_per_atom": 9.8, "centre_eV": -2.35, "lower_mark_eV": -3.6, "upper_mark_eV": -1.6}, "Bi 6s": {"electrons_per_atom": 1.7, "centre_eV": -11.32, "lower_mark_eV": -12.4, "upper_mark_eV": -2.6}, "Bi 6p": {"electrons_per_atom": 3.3, "centre_eV": -4.19, "lower_mark_eV": -6.2, "upper_mark_eV": -0.7}}, "states_at_the_fermi_level_per_eV_per_atom": 0.34, "mean_states_per_eV_per_atom_in_ranges_from_the_fermi_level": {"−1.5 to 0 eV": 0.54, "−0.3 to 0 eV": 0.36, "0 to 0.3 eV": 0.33, "0 to 1.5 eV": 0.26}, "shares_at_the_fermi_level_percent": {"Pd 4d": 37, "Bi 6p": 34, "Cu 3d": 7, "Bi 6s": 4, "the rest": 19}, "states_at_the_fermi_level_per_eV_per_atom_of_its_element": {"Pd 4d": 0.25, "Cu 3d": 0.1, "Bi 6s": 0.048, "Bi 6p": 0.46}}, "ground_state": {"method": "r²SCAN", "program": "our DFT code", "energy_above_hull_meV_per_atom": 97, "magnetic_order": "none"}, "notes_on_the_results": {"notes": ["Within 1.5 eV of the Fermi level the density of states, per eV and atom and averaged over about 0.1 eV, is highest (1.17) at the lower end of that range. Within 1.5 eV of the Fermi level it is lowest (0.16) at +1.30 eV."]}, "run_times": {"this_property": ["Our DFT code, r²SCAN single point with density of states (4 atoms, 10×10×10 k-mesh, 18×18×18 k-mesh for the density of states): 17 s on 4 vCPUs (Intel Xeon)."]}}